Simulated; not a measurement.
{"formula": "LaTaN2", "space_group": "Pnma", "property": "band gap", "method": {"name": "HSE06, without phonons or spin–orbit coupling, but for the values that name the coupling", "program": "dft", "known_error": "In our tests HSE06 closed several narrow gaps, of up to 0.3 eV, and an optical one of 0.75 eV. A zero can also be false where the real crystal has a lower symmetry."}, "notes": ["The calculation keeps the crystal's symmetry, so it could miss a gap that needs orbitals or charges to order, or atoms to pair."], "structure": {"cell": {"a": 5.915, "b": 3.416, "c": 11.077}, "sites": [["La", "4c", 0.0785, 0.25, 0.1346], ["Ta", "4c", 0.4254, 0.25, 0.8873], ["N", "4c", 0.1691, 0.25, 0.7532], ["N", "4c", 0.2072, 0.25, 0.4834]], "relaxed_in": "r²SCAN", "starting_structure": "a calculated one from the Alexandria database"}, "values": {"band_gap_eV": 0.0, "band_gap_with_spin_orbit_eV": 0.0}, "ground_state": {"method": "r²SCAN", "program": "dft", "energy_above_hull_meV_per_atom": 54, "band_gap_eV": 0.0, "band_gap_with_spin_orbit_eV": 0.0, "magnetic_order": "none"}, "notes_on_the_results": {"notes": ["When HSE06 is made self-consistent with spin–orbit coupling, there is still no gap."]}, "run_times": {"this_property": ["HSE06 single point with band energies (16 atoms, 64 k-points, bands at 8 k-points): 33 s on 16 vCPUs (AMD EPYC).", "HSE06 single point (16 atoms, 64 k-points): 22 s on 16 vCPUs (AMD EPYC).", "r²SCAN+SOC single point with band energies (16 atoms, 112 k-points, with a search for the band edges over many further k-points): 31 s on 16 vCPUs (AMD EPYC).", "HSE06+SOC single point with band energies (16 atoms, 64 k-points, bands at 3 k-points): 5.6 min on 32 vCPUs (AMD EPYC).", "Together these used 3.4 vCPU-hours."]}}